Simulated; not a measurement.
{"formula": "RbLiTeO3·2H2O", "space_group": "P1", "property": "band gap", "method": {"name": "HSE06, without phonons or spin–orbit coupling, but for the values that name the coupling", "program": "dft", "known_error": "In our tests on crystals other than halides to which it gave 4 to 6 eV, HSE06 missed 14 measured band gaps by 0.4 eV on average, nearly always too narrow, and 28 edges of absorption by as much, either way."}, "notes": ["HSE06's band edges were sought on its k-mesh, at points where the ground state's bands lie at or near their edges, and where its own levels pointed to a narrower gap. So a place that symmetry doesn't fix is usually taken from those bands, and is only rough.", "The change that spin–orbit coupling makes to the gap is from HSE06 made self-consistent with it.", "Coordinates of k are in the reciprocal axes of the conventional cell."], "structure": {"cell": {"a": 4.532, "b": 6.042, "c": 6.436, "alpha": 70.32, "beta": 75.23, "gamma": 89.33}, "sites": [["Rb", "1a", 0, 0, 0], ["Li", "1a", 0.312, 0.1959, 0.4127], ["H", "1a", 0.3722, 0.4407, 0.0209], ["H", "1a", 0.7244, 0.4408, 0.0173], ["H", "1a", 0.727, 0.237, 0.5967], ["H", "1a", 0.7519, -0.0027, 0.5705], ["Te", "1a", 0.2676, 0.6337, 0.5818], ["O", "1a", 0.053, 0.4012, 0.5375], ["O", "1a", 0.08, 0.9049, 0.4554], ["O", "1a", 0.0931, 0.5691, 0.8944], ["O", "1a", 0.5242, 0.3474, 0.0928], ["O", "1a", 0.5922, 0.0979, 0.6191]], "relaxed_in": "r²SCAN", "starting_structure": "a calculated one from the Alexandria database"}, "values": {"band_gap_eV": 5.21, "gap_type": "indirect", "valence_top_at": "zone-boundary point k = (0.5, 0, 0.5)", "conduction_bottom_at": "zone-boundary point k = (0, 0.5, 0)", "least_direct_gap_eV": 5.63, "least_direct_gap_at": "near k = (−0.44, 0.02, 0.23)", "band_gap_with_spin_orbit_eV": 5.2, "least_direct_gap_with_spin_orbit_eV": 5.6}, "ground_state": {"method": "r²SCAN", "program": "dft", "energy_above_hull_meV_per_atom": 6, "band_gap_eV": 4.36, "band_gap_with_spin_orbit_eV": 4.34, "magnetic_order": "none"}, "run_times": {"this_property": ["HSE06 single point with band energies, 2 runs (12 atoms, 36 k-points): 13 s (bands at 3 k-points) and 19 s (bands at 8 k-points) on 16 vCPUs (Intel Xeon).", "HSE06+SOC single point with band energies (12 atoms, 36 k-points, bands at 3 k-points): 83 s on 16 vCPUs (Intel Xeon).", "Together these used 31 vCPU-minutes."]}}